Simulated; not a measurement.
{"material": "amorphous Si₅₇B₄₃ oxide", "family": "silicate glasses and oxynitrides", "design": {"base": "Si", "second": "B", "second_percent": 43, "third": null, "third_percent": 0, "fourth": null, "fourth_percent": 0, "nitrogen": 0}, "nominal_atomic_percent": {"B": 15.44, "O": 64.09, "Si": 20.47}, "method": "One cell of this glass, which learned potentials quenched from the melt and DFT then relaxed. One cell's values scatter about the glass's. Springs kept the hot anions from pairing. So fast a quench leaves more disorder than a real glass has, and the composition may really crystallise or unmix. VASP then calculated the cells in r²SCAN+rVV10 at one k-point, without spin. A cell counts as relaxed if no force is over 0.15 eV/Å. A learned potential proposes how the ions follow a strain or a field, and directions in which it slides are pinned. That can leave one cell's modulus a fifth too high. The moduli are Voigt's averages, an upper bound. Neighbours are counted within 1.32 times the cation's usual distance to its three nearest anions, and their means are over the cations. The mean bond length averages each kind of bond's median. The formation energy is from the elements' crystals and molecules, whose runs had their own cutoff and k-meshes, with no correction. The electrons' responses are plain r²SCAN's. The spectrum is of independent electrons on a finer mesh, with the empty bands raised by HSE06's shift. Tauc's line is fitted where α is 30,000 to 200,000 per cm, and no gap is given where it ends well below the cells' lowest transitions. The index is at 633 nm, from ε∞ in a finite field, with that spectrum's dispersion.", "check_against_measurements": {"summary": "Against measurements on dense films and bulk glasses of oxides and oxynitrides, this method's mean error, and its root-mean-square error in a change, were: density 1% low and 5% (45 cases); Young's modulus 18% low and 21% (29 cases); index 1% high and 3% (34 cases); dielectric constant κ 3% low and 37% (76 cases); Tauc gap 13% low and 23% (31 cases, and 1 with no value). Over amorphous materials of all sorts, they were 1% high and 2% for 50 bond lengths, and 1% high and 13% for 53 coordination numbers. No formation energy or thermal conductivity was compared.", "properties": {"density": {"bar": "met", "least_change_taken_as_resolved": "12%"}, "Young's modulus": {"bar": "missed, with an error in a change of 21% (23% among films), against a bar of 11% and 64% for predicting no change", "least_change_taken_as_resolved": "26%"}, "refractive index": {"bar": "missed, with an error in a change of 4.1% among films, against a bar of 3.5% and 19% for predicting no change", "least_change_taken_as_resolved": "7%"}, "dielectric constant κ": {"bar": "missed, with an error in a change of 37% (45% among films), against a bar of 15% and 90% for predicting no change", "least_change_taken_as_resolved": "45%"}, "Tauc gap": {"bar": "missed, with an error in a change of 23%, against a bar of 9% and 39% for predicting no change", "least_change_taken_as_resolved": "26%"}, "mean bond length": {"bar": "missed, with an error in a change of 2.7% among films, against a bar of 2% and 22% for predicting no change", "least_change_taken_as_resolved": "4%"}, "mean coordination number": {"bar": "missed, with an error in a change of 13% (15% among films), against a bar of 10% and 69% for predicting no change", "least_change_taken_as_resolved": "17%"}}}, "atoms_in_the_cell": {"B": 16, "O": 66, "Si": 21}, "density_g_per_cm3": 2.147, "youngs_modulus_gpa": 49.882, "mean_coordination": 3.568, "mean_bond_length_angstrom": 1.526, "formation_energy_ev_per_atom": -2.819, "static_dielectric_constant": 3.745, "refractive_index": 1.477, "tauc_gap_ev": 8.449, "bulk_modulus_gpa": 36.011, "shear_modulus_gpa": 19.652, "electronic_dielectric_constant": 2.16, "hse06_gap_between_levels_at_gamma_ev": 7.597, "failures": [], "structure_from_the_learned_potential": {"cubic_cell_side_angstrom": 11.198, "positions_angstrom": {"B": [[9.865, 4.147, 10.196], [2.752, 4.038, 8.478], [9.394, 4.5, 7.784], [2.342, 3.568, 1.6], [3.282, 8.24, 9.098], [1.494, 3.838, 3.934], [0.547, 9.949, 4.419], [7.822, 9.623, 3.28], [8.253, 0.051, 6.903], [4.406, 7.307, 4.724], [0.553, 9.574, 2.086], [4.104, 9.012, 6.729], [4.604, 9.196, 10.938], [4.213, 7.054, 2.393], [10.268, 10.084, 9.373], [10.389, 6.665, 2.818]], "O": [[7.677, 4.72, 1.788], [10.543, 10.22, 1.952], [6.445, 4.442, 4.102], [10.01, 3.903, 8.853], [1.393, 3.644, 2.581], [4.384, 5.937, 4.781], [2.95, 7.135, 1.901], [5.108, 0.918, 7.918], [4.839, 3.745, 6.07], [7.532, 7.025, 0.394], [0.399, 1.374, 7.085], [2.422, 3.706, 7.204], [2.421, 7.193, 8.935], [1.225, 9.644, 3.26], [0.281, 1.105, 0.75], [2.564, 0.235, 8.123], [0.404, 4.275, 4.629], [8.424, 5.402, 8.021], [5.306, 8.472, 0.679], [7.636, 10.07, 7.23], [9.477, 9.108, 8.829], [9.046, 4.157, 3.946], [7.244, 7.69, 8.167], [3.661, 5.788, 10.827], [5.004, 10.437, 10.556], [4.315, 7.959, 5.912], [7.436, 9.721, 0.061], [1.009, 8.785, 1.071], [7.368, 8.632, 2.452], [1.834, 4.73, 9.231], [8.93, 0.971, 1.281], [6.489, 2.98, 8.876], [7.084, 0.574, 9.644], [9.158, 7.919, 6.456], [7.67, 1.253, 7.21], [9.766, 6.947, 4.008], [0.55, 6.77, 2.699], [8.603, 9.295, 4.335], [3.419, 1.554, 6.006], [7.362, 2.352, 2.897], [10.175, 2.103, 4.979], [9.792, 4.21, 6.521], [4.514, 7.863, 3.486], [9.948, 10.617, 10.582], [6.5, 5.848, 6.318], [7.495, 10.941, 3.141], [3.984, 3.7, 8.977], [3.94, 8.838, 8.081], [4.095, 10.286, 6.257], [0.185, 10.527, 8.709], [8.973, 5.053, 10.695], [3.496, 8.629, 10.396], [5.572, 4.19, 11.099], [0.514, 0.026, 4.857], [2.02, 3.027, 0.395], [5.907, 5.538, 8.855], [10.648, 3.422, 11.047], [6.366, 0.791, 0.994], [1.008, 1.788, 9.55], [5.085, 6.127, 1.863], [11.115, 8.95, 5.095], [1.185, 6.394, 0.056], [3.589, 4.087, 1.747], [9.706, 6.358, 1.691], [2.666, 3.562, 4.558], [9.489, 11.167, 6.339]], "Si": [[7.536, 0.979, 2.103], [7.645, 3.916, 3.184], [6.928, 8.427, 0.908], [2.254, 6.04, 10.084], [7.011, 6.118, 7.828], [3.328, 3.159, 5.969], [6.549, 1.439, 8.388], [0.67, 2.362, 11.012], [6.488, 11.005, 10.912], [1.04, 0.676, 8.394], [1.436, 7.251, 1.42], [10.732, 0.871, 5.83], [9.663, 8.25, 4.964], [10.205, 0.123, 0.808], [5.566, 4.983, 5.323], [10.144, 3.717, 5.039], [4.499, 5.033, 0.793], [3.804, 0.443, 7.103], [8.462, 5.772, 0.855], [8.414, 8.701, 7.676], [5.475, 4.103, 9.466]]}}, "structure_relaxed_by_dft": {"cubic_cell_side_angstrom": 11.204, "positions_angstrom": {"B": [[9.873, 4.142, 10.207], [2.745, 4.028, 8.493], [9.398, 4.502, 7.79], [2.352, 3.579, 1.601], [3.277, 8.239, 9.105], [1.49, 3.864, 3.938], [0.556, 9.959, 4.424], [7.825, 9.617, 3.282], [8.257, 0.058, 6.895], [4.426, 7.326, 4.713], [0.569, 9.578, 2.093], [4.114, 9.008, 6.732], [4.593, 9.208, 10.953], [4.221, 7.075, 2.382], [10.276, 10.082, 9.388], [10.384, 6.668, 2.822]], "O": [[7.675, 4.721, 1.791], [10.557, 10.217, 1.965], [6.446, 4.421, 4.11], [10.009, 3.897, 8.86], [1.401, 3.672, 2.583], [4.408, 5.951, 4.753], [2.95, 7.127, 1.906], [5.108, 0.908, 7.926], [4.826, 3.768, 6.081], [7.52, 7.021, 0.387], [0.389, 1.382, 7.103], [2.415, 3.693, 7.216], [2.41, 7.192, 8.945], [1.243, 9.659, 3.267], [0.286, 1.096, 0.755], [2.563, 0.24, 8.124], [0.397, 4.309, 4.625], [8.42, 5.401, 8.031], [5.296, 8.49, 0.699], [7.646, 10.077, 7.226], [9.476, 9.116, 8.833], [9.049, 4.162, 3.948], [7.243, 7.694, 8.167], [3.668, 5.798, 10.822], [5.0, 10.446, 10.562], [4.349, 7.962, 5.911], [7.43, 9.719, 0.058], [1.022, 8.786, 1.076], [7.367, 8.625, 2.452], [1.83, 4.72, 9.252], [8.938, 0.957, 1.272], [6.483, 2.979, 8.873], [7.089, 0.567, 9.642], [9.162, 7.921, 6.464], [7.666, 1.259, 7.208], [9.771, 6.94, 4.021], [0.541, 6.773, 2.696], [8.606, 9.29, 4.338], [3.427, 1.558, 6.009], [7.388, 2.347, 2.899], [10.207, 2.12, 4.977], [9.789, 4.22, 6.521], [4.516, 7.889, 3.476], [9.957, 10.602, 10.603], [6.509, 5.852, 6.312], [7.511, 10.937, 3.127], [3.98, 3.693, 8.988], [3.938, 8.827, 8.083], [4.083, 10.286, 6.263], [0.185, 10.536, 8.724], [8.983, 5.049, 10.712], [3.492, 8.63, 10.404], [5.579, 4.197, 11.096], [0.529, 0.027, 4.879], [2.029, 3.016, 0.405], [5.898, 5.538, 8.842], [10.664, 3.422, 11.06], [6.374, 0.794, 0.988], [1.015, 1.79, 9.562], [5.098, 6.149, 1.85], [11.113, 8.958, 5.081], [1.185, 6.384, 0.065], [3.597, 4.111, 1.741], [9.69, 6.378, 1.696], [2.655, 3.571, 4.572], [9.491, 11.191, 6.327]], "Si": [[7.547, 0.975, 2.099], [7.651, 3.914, 3.187], [6.921, 8.425, 0.91], [2.249, 6.039, 10.092], [7.012, 6.121, 7.826], [3.322, 3.162, 5.975], [6.549, 1.437, 8.389], [0.677, 2.357, 11.026], [6.488, 11.009, 10.914], [1.038, 0.678, 8.406], [1.438, 7.249, 1.424], [10.744, 0.882, 5.834], [9.665, 8.249, 4.971], [10.218, 0.109, 0.816], [5.57, 4.988, 5.32], [10.152, 3.734, 5.041], [4.51, 5.05, 0.784], [3.804, 0.442, 7.106], [8.458, 5.775, 0.856], [8.415, 8.706, 7.681], [5.471, 4.105, 9.462]]}}, "run_times": ["melt and quench on the learned potential PET-MAD-S 1.6, 4 runs (103 atoms): 3,128 to 8,775 s each on 4 vCPUs (AMD EPYC, Intel Xeon).", "r²SCAN+rVV10 relaxation in VASP, 6 runs (103 atoms): 243 to 1,478 s each on 16 vCPUs (AMD EPYC, Intel Xeon).", "r²SCAN response to a field in VASP, 4 runs (103 atoms): 1,068 to 1,811 s each on 16 vCPUs (AMD EPYC).", "r²SCAN response to a field in VASP (again, by damped steps, as the Born charges had missed their sum rule), 4 runs (103 atoms): 1,287 to 3,135 s each on 16 vCPUs (AMD EPYC, Intel Xeon).", "r²SCAN+rVV10 force constants in VASP, 4 runs (103 atoms): 447 to 505 s each on 16 vCPUs (AMD EPYC, Intel Xeon).", "r²SCAN+rVV10 elastic constants in VASP, 6 runs (103 atoms): 625 to 2,068 s each on 16 vCPUs (AMD EPYC).", "HSE06 levels in VASP, 4 runs (103 atoms): 98 to 170 s each on 16 vCPUs (AMD EPYC, Intel Xeon).", "r²SCAN optical spectrum in VASP, 4 runs (103 atoms): 401 to 750 s each on 16 vCPUs (AMD EPYC, Intel Xeon).", "melt and quench on the learned potential PET-MAD-S 1.6 (with VASP's single points, to correct its pressure), 2 runs (103 atoms): 4,504 to 7,052 s each on 4 vCPUs (AMD EPYC)."]}